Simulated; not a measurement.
{"formula": "Sc3Ag4Ge2", "space_group": "P-62m", "property": "orbital make-up of the electronic states", "method": {"name": "r²SCAN, with Löwdin's projections of the states", "program": "our DFT code", "known_error": "In our tests on 61 crystals, our DFT code and VASP agreed within 0.05 eV on a centre and 1 point on a share nine times in ten, but another choice of orbitals often changes a share by 10 to 60% of itself, and typically moves a centre by 0.1 eV, or by 0.3 for an early metal's d and 0.7 for a metal's p."}, "notes": ["Our DFT code projects the states on free atoms' orbitals, made orthogonal by Löwdin's method, and our own script averages over energy, so counts and shares are approximate.", "A shell's centre is the mean energy of the middle 80% of its filled states, over all its element's atoms, and its marks are the means around their 10% and 90% points. Its count includes its share of the bonds, so a formally empty shell has one too.", "Energies are from the Fermi level, and states are counted down to −12 eV, or −17 for Sc 3d, Ge 4s and Ge 4p. A shell may have gaps between its marks, so its centre is a mean and needn't be a level. Weight in a distant band can pull a mark far out, and the centre too.", "Densities of states are of both spins, and are converged to about 5%, except beside narrow peaks and in dips. Those at the Fermi level are averaged over about 0.1 eV, so beside a steep edge they take in its tail.", "The rest of the states lies in shells that aren't named, such as most elements' outer s, or in no orbital, as between the atoms. Most metals' empty p shells aren't projected on, so their neighbours' counts and shares take in part of that weight.", "The d shell of Sc is wide enough to take in part of the neighbours' states, so its weight in the filled states and at the Fermi level can be too high."], "structure": {"cell": {"a": 6.985, "c": 3.993}, "sites": [["Sc", "3f", 0.4182, 0, 0], ["Ag", "1a", 0, 0, 0], ["Ag", "3g", 0.7392, 0, 0.5], ["Ge", "2d", "1/3", "2/3", 0.5]], "relaxed_in": "r²SCAN", "starting_structure": "a calculated one from the Open Quantum Materials Database"}, "values": {"filled_shells": {"Sc 3d": {"electrons_per_atom": 1.8, "centre_eV": -1.81, "lower_mark_eV": -6.0, "upper_mark_eV": -0.2}, "Ag 4d": {"electrons_per_atom": 9.8, "centre_eV": -5.14, "lower_mark_eV": -6.2, "upper_mark_eV": -3.8}, "Ge 4s": {"electrons_per_atom": 1.5, "centre_eV": -8.81, "lower_mark_eV": -9.8, "upper_mark_eV": -3.9}, "Ge 4p": {"electrons_per_atom": 3.5, "centre_eV": -2.58, "lower_mark_eV": -5.5, "upper_mark_eV": -0.7}}, "states_at_the_fermi_level_per_eV_per_atom": 0.39, "mean_states_per_eV_per_atom_in_ranges_from_the_fermi_level": {"−1.5 to 0 eV": 0.55, "−0.3 to 0 eV": 0.53, "0 to 0.3 eV": 0.35, "0 to 1.5 eV": 0.53}, "shares_at_the_fermi_level_percent": {"Sc 3d": 55, "Ge 4p": 11, "Ag 4d": 6, "Ge 4s": 1, "the rest": 27}, "states_at_the_fermi_level_per_eV_per_atom_of_its_element": {"Sc 3d": 0.64, "Ag 4d": 0.053, "Ge 4s": 0.018, "Ge 4p": 0.2}}, "ground_state": {"method": "r²SCAN", "program": "our DFT code", "energy_above_hull_meV_per_atom": 38, "magnetic_order": "none"}, "notes_on_the_results": {"notes": ["Within 1.5 eV of the Fermi level the density of states, per eV and atom and averaged over about 0.1 eV, is highest (1.37) at the upper end of that range. Within 1.5 eV of the Fermi level it is lowest (0.34) at +0.20 eV."]}, "run_times": {"this_property": ["Our DFT code, r²SCAN single point with density of states (9 atoms, 324 k-points, 2,057-point k-mesh for the density of states): 23 s on 16 vCPUs (AMD EPYC)."]}}